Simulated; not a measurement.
{"formula": "MnP2O8", "space_group": "C2/c", "property": "band gap", "method": {"name": "HSE06, without phonons or spin–orbit coupling", "program": "dft", "known_error": "In our tests on 44 magnetic insulators of 3d metals, HSE06 missed the measured gap, mostly an edge of absorption, by 0.7 eV on average, and was usually too wide."}, "notes": ["Whether the gap is direct is judged in the zone of the magnetic cell, which is twice as large as the crystal's primitive cell and folds its bands.", "Excitations within a partly filled d shell can absorb light far below this gap.", "The remaining notes are on the crystal's structure and ground state.", "r²SCAN+U can choose the wrong magnetic order, or give one to a crystal that really has none."], "structure": {"cell": {"a": 8.866, "b": 4.782, "c": 13.484, "beta": 107.4}, "sites": [["Mn", "4a", 0, 0, 0], ["P", "8f", 0.126, 0.4638, 0.3907], ["O", "8f", 0.0275, 0.2004, 0.3862], ["O", "8f", 0.0865, 0.4229, 0.7725], ["O", "8f", 0.0929, 0.3147, 0.9608], ["O", "8f", 0.2, 0.1099, 0.5863]], "relaxed_in": "r²SCAN+U (U = 1.7 eV on Mn)", "starting_structure": "a calculated one from the Alexandria database"}, "values": {"band_gap_eV": 3.36, "gap_type": "indirect, but nearly direct", "least_direct_gap_eV": 3.37, "sizes_of_the_largest_moments_within_atomic_spheres_μB": {"Mn": 2.56}}, "ground_state": {"method": "r²SCAN+U", "program": "dft", "energy_above_hull_meV_per_atom": 128, "band_gap_eV": 2.09, "magnetic_order": "antiferromagnetic"}, "run_times": {"this_property": ["HSE06 single point with band energies (44 atoms, 16 k-points, bands at 5 k-points, spin-polarised): 69 s on 32 vCPUs (AMD EPYC)."]}}